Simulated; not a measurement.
{"formula": "Y2Co3Ga5", "space_group": "Ibam", "property": "plasma frequency and Fermi velocity", "method": {"name": "r²SCAN", "program": "The DFT code and BoltzTraP2 26.3.1", "known_error": "In our tests on 28 metals, its plasma frequencies missed the measured ones by 13% in the median and were mostly too high, most of all in the magnets Fe and FeSn, at 1.7 and 2.6 times the measured."}, "notes": ["BoltzTraP2 interpolated the bands from 749 irreducible k-points. The sums over the Fermi surface are at 300 K, without spin–orbit coupling. The plasma frequency is Drude's, unscreened. All electrons are taken to have one mean free path λ, which isn't calculated. Correlations that make electrons heavier are left out.", "These are the figures of the magnetic order that is given, and can change much with that order.", "The remaining notes are on the crystal's structure and ground state.", "r²SCAN puts the magnetic metals Cr, Fe and Co too low in energy beside many of their compounds, so one that has been made can seem unstable, most of all where that element is among its competing phases.", "r²SCAN can give a metal moments that are too large, or that the real one lacks, and can choose the wrong order."], "structure": {"cell": {"a": 9.636, "b": 12.345, "c": 5.472}, "sites": [["Y", "8j", 0.2252, 0.3586, 0], ["Co", "4a", 0, 0, 0.25], ["Co", "8j", 0.0861, 0.648, 0], ["Ga", "4b", 0.5, 0, 0.25], ["Ga", "8g", 0, 0.2072, 0.25], ["Ga", "8j", 0.1786, 0.0888, 0]], "relaxed_in": "r²SCAN", "starting_structure": "a calculated one from the Open Quantum Materials Database"}, "values": {"plasma_frequency_eV": 1.75, "rms_fermi_velocity_1e5_m_per_s": 2.26, "resistivity_times_mean_free_path_1e-16_ohm_m2": 39.0, "lowest_plasma_frequency_eV": 1.47, "highest_plasma_frequency_eV": 1.95, "resistivity_times_mean_free_path_along_best_axis_1e-16_ohm_m2": 31.3, "resistivity_times_mean_free_path_along_worst_axis_1e-16_ohm_m2": 53.6, "spin_polarisation_of_current_percent": 7}, "ground_state": {"method": "r²SCAN", "program": "dft", "energy_above_hull_meV_per_atom": 44, "magnetic_order": "ferrimagnetic"}, "notes_on_the_results": {"notes": ["The plasma frequency is 1.95 eV along c, 1.78 along a and 1.47 along b, with a root mean square of 1.75.", "The resistivity times λ is 31.3 × 10⁻¹⁶ Ω m² along c, 38.1 along a and 53.6 along b, with a harmonic mean of 39.0.", "The mean plasma frequency is 1.28 eV for the majority spin and 1.19 eV for the minority spin, which add in squares. In these sums the two spins have 0.18 and 0.19 states per eV and atom, with root-mean-square velocities of 2.40 and 2.13 × 10⁵ m/s. With one relaxation time, the current's spin polarisation is 7%, in favour of the majority spin."]}, "run_times": {"this_property": ["r²SCAN single point with band energies, 8 runs (20 atoms, 288 k-points, spin-polarised): from 53 s (bands at 54 k-points) to 4.6 min (bands at 320 k-points) on 16 vCPUs, summing to 19 min.", "BoltzTraP2, band interpolation and Boltzmann transport, 4 runs (20 atoms, 17 bands): from 6 s (54 irreducible k-points) to 11 s (749 irreducible k-points) on 4 vCPUs (AMD EPYC), summing to 31 s.", "Together these used 5.2 vCPU-hours."]}}